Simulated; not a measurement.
{"formula": "K2Ta3WO12", "space_group": "R-3m", "property": "magnetic ground state among collinear orders", "method": {"name": "r²SCAN", "program": "dft", "known_error": "On oxides and halides that come out as metals without a U in our tests, it told rightly whether a magnet has a net moment or is an antiferromagnet in 25 of 44, and gave moments to 32 of 38 that have no magnetic order. Its competing phases and elements may have used any of our builds. Put on one zero, their energies agreed within 0.13 meV per atom in nine of ten, but about one magnetic run in fifty ended in another state."}, "notes": ["The moments are spins alone, and a site's is that within a sphere whose radius is about 0.4 of its atom's shortest bond.", "A label such as O1 counts that element's sites, in the structure's order.", "The values with spin–orbit coupling rest on a further run, with no atom moved and the spins started along c. All the others leave it out.", "Without a U, r²SCAN can turn an insulating oxide or halide with moments into a metal.", "r²SCAN can give a metal moments that are too large, or that the real one lacks, and can choose the wrong order."], "caution": "Some of these results are doubtful; see the notes after them.", "values": {"magnetic_order": "ferromagnetic", "kind_of_order_is_decided_in_this_method": false, "net_moment_μB_per_formula_unit": 1.0, "magnetisation_T": 0.041, "site_moments_μB": {"O1": 0.05, "O2": 0.12}, "spin_polarisation_at_fermi_level_percent": -98, "whole_band_gap_of_the_insulating_spin_eV": 3.81, "with_spin_orbit": {"net_spin_moment_μB_per_formula_unit": 1.0}, "without_it_on_the_same_k_points": {"net_spin_moment_μB_per_formula_unit": 1.0}, "list_of_orders": [{"order": "parallel spins", "energy_meV_per_magnetic_atom": 0}, {"order": "no moments", "energy_meV_per_magnetic_atom": 10.8}]}, "structure": {"cell": {"a": 7.374, "c": 17.951}, "sites": [["K", "6c", 0, 0, 0.3808], ["Ta", "9d", 0.5, 0, 0.5], ["W", "3a", 0, 0, 0], ["O", "18h", 0.1217, 0.8783, 0.9388], ["O", "18h", 0.1265, 0.8735, 0.1896]], "relaxed_in": "r²SCAN", "starting_structure": "a calculated one from the Alexandria database"}, "ground_state": {"method": "r²SCAN", "program": "dft", "energy_above_hull_meV_per_atom": 96}, "notes_on_the_results": {"notes": ["By their coarse meshes of k-points, the list's energies can be several meV off.", "The polarisation is averaged over about 0.1 eV, and is negative since it favours the minority spin.", "The magnetic order is undecided, since a rougher run with opposed spins, which are slight within the atomic spheres, ended near or below parallel spins and wasn't followed up. The values are for the lowest of the other states.", "No state is clearly lower than this one, of those found from seven collinear starts. The list's distances and energies, per magnetic atom, are from rougher runs with fewer k-points, on the structure relaxed from parallel spins. With the two compared states relaxed and with the full k-points, the best other state lies 9.5 meV per magnetic atom higher. One rougher run, whose opposed spins are slight within the atomic spheres, ended 2.2 meV per magnetic atom above parallel spins, and isn't counted among the other states. So parallel spins may lead by less or not at all. The atoms that count as magnetic here are half of the O.", "The ground state's Fermi level lies about 0.2 eV below a gap of about 3.5 eV, with 1 hole between them for every 18 atoms. It is a half-metal, with its gap in the majority spin."]}}